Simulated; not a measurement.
{"formula": "Ba4Ta2O9", "space_group": "P6_3/m", "property": "elastic stiffness", "method": {"name": "r²SCAN, from the stresses under strains of about 1% with the atoms relaxed, at 0 K", "program": "dft", "known_error": "In our tests of r²SCAN on semiconductors and insulators without moments, the bulk modulus was typically 6% from the measured one (167 crystals), and the shear modulus 4%, mostly too high (57)."}, "notes": ["The constants are the independent ones, in Voigt's notation, with x along a and y in the plane of a and b.", "The first three moduli are a polycrystal's, as Hill's means of Reuss's and Voigt's bounds, and they give the sound speeds and the Debye temperature. The hydrostatic bulk modulus is a single crystal's, in the limit of zero pressure. The minimum conductivity is Cahill's estimate of what vibrations alone would carry in the same solid fully disordered, at high temperature, and isn't the crystal's.", "An elastically stable crystal can still have unstable vibrations.", "The values leave out spin–orbit coupling.", "The remaining notes are on the crystal's structure and ground state.", "In a wide-gap oxide of Ti, V, Nb, Ta, Mo or W, the gap in r²SCAN is typically 0 to 15% below the measured edge of absorption, by our tests."], "structure": {"cell": {"a": 6.095, "c": 16.527}, "sites": [["Ba", "2a", 0, 0, 0.25], ["Ba", "2b", 0, 0, 0], ["Ba", "4f", "1/3", "2/3", 0.1336], ["Ta", "4f", "1/3", "2/3", 0.6596], ["O", "6h", 0.4738, 0.046, 0.25], ["O", "12i", 0.109, 0.3562, 0.6084]], "relaxed_in": "r²SCAN", "starting_structure": "a calculated one from the Materials Project"}, "values": {"bulk_modulus_GPa": 82.5, "shear_modulus_GPa": 34.8, "young_modulus_GPa": 91.4, "poisson_ratio": 0.32, "elastically_stable": true, "elastic_constants_GPa": {"C11": 142, "C12": 69.5, "C13": 57.5, "C33": 104, "C44": 35.5}, "density_g_per_cm3": 6.59, "hydrostatic_bulk_modulus_GPa": 81.0, "bulk_modulus_bounds_GPa": [81.0, 84.0], "shear_modulus_bounds_GPa": [34.6, 34.9], "universal_anisotropy_index": 0.09, "bulk_over_shear_modulus": 2.37, "young_moduli_along_x_y_z_GPa": [97.0, 97.0, 72.4], "linear_compressibilities_along_x_y_z_per_TPa": [3.02, 3.02, 6.29], "longitudinal_sound_speed_km_per_s": 4.42, "transverse_sound_speed_km_per_s": 2.3, "mean_sound_speed_km_per_s": 2.57, "debye_temperature_K": 293, "minimum_lattice_thermal_conductivity_W_per_m_K": 0.74}, "ground_state": {"method": "r²SCAN", "program": "dft", "energy_above_hull_meV_per_atom": 0, "magnetic_order": "none"}, "run_times": {"this_property": ["r²SCAN relaxation in a fixed cell for the elastic constants, 5 runs (30 atoms, 50 k-points): from 33 s (8 steps) to 90 s (9 steps) on 16 vCPUs (AMD EPYC), summing to 5.2 min."]}}